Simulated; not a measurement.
{"fragment": "SiO", "formula": "SiO", "face": "NbSi₂(10-12)", "about": "Part of a survey of atoms and small clusters of C, B, Si and P, some with N or O, which a precursor or co-reactant might leave in the thermal atomic layer deposition of NbSi2 on itself. The slab was cut from the crystal at rev-vdW-DF2's lattice (a = 4.810, c = 6.607 Å), and is 7.6 Å thick, with its lowest 52% of atoms held and Si outermost. In rev-vdW-DF2 it had the lowest surface energy, by only 1 to 3%, of 24 endings of 6 low-index faces that aren't polar, each in its smallest cell, at chemical potentials midway between those of the film's equilibria with its two neighbouring solids. In rev-vdW-DF2's tests of this slab with Cl, CO and an adatom, a finer k-mesh than the energies' moved an energy of adsorption by up to 0.006 eV (0.5%), a wider cell (where the site was the same) by 0.01 eV (1.0%), and more held layers by 0.03 eV (2.5%), where the percentages are of those energies' mean size.", "method": "Plane-wave PAW DFT. rev-vdW-DF2 made the structures and vibrations, from starts that learned potentials proposed, and r²SCAN+rVV10, optB88-vdW and RPBE are single points on those structures. optB88-vdW is close kin to rev-vdW-DF2, so their agreement shows little, and RPBE has no dispersion, so it binds large fragments too weakly. A star marks what is adsorbed. Each fragment is alone in its cell on a clean face, where a film that grows is crowded and rough. Energies are electronic, with no zero-point energy unless they say so. The slab is Nb27Si60, with its lowest 45 atoms held, in a cell of 1.53 nm² by 22.5 Å, with a dipole correction. Its k-mesh is 2×2 shifted for structures and 3×3 shifted for energies, which are extrapolated from a Gaussian smearing of 0.2 eV. Each energy had a search for lower electronic states. rev-vdW-DF2's also tested for a magnet, and the other methods have spin only where it found one. Free molecules and solids were relaxed in rev-vdW-DF2 too, in cells and meshes of their own, and each method has one cutoff for them and the slab. Atoms count as bonded within 1.22 times the sum of their covalent radii plus 0.1 Å, and hollows of different stacking aren't told apart. Wavenumbers are with the slab held still, so by the reduced mass the stretch of a bond to one of its atoms is too low, by up to about half where that atom is much the lighter.", "search": "The learned potential PET-MAD relaxed 40 starts, which were made by docking it at random sites. It then tried 16 changes to the lowest. Another learned potential relaxed 48 more starts. DFT relaxed 5 of the proposed structures.", "known_errors": ["Against 9 binding energies of H, O and small molecules on Ru, Rh and Ir, derived from measurements, the mean absolute error was 0.33 eV (29% of the mean size) in rev-vdW-DF2, 0.49 (43%) in r²SCAN+rVV10, 0.33 (29%) in optB88-vdW and 0.29 (25%) in RPBE. In rev-vdW-DF2, all of them were too strong. RPBE's error is mostly that of NH₃ and two alkanes, which it binds too weakly or not at all. In rev-vdW-DF2, 7 differences between them of over 0.2 eV (0.61 on average) were 25% off, and 100% had the right sign. So rev-vdW-DF2 missed our pass mark (0.2 eV and 25%, with differences under 50% off and 85% right in sign). Trends between faces are barely tested. No measured case had a halogen, a precursor or a large ligand, or was on Mo or a compound.", "No measured case had B, Si, P, a bare cluster or a C–C scission, and the error in an energy of formation grows with each atom.", "A random 75 early fragments were searched again, about three times as hard and from another seed. In rev-vdW-DF2 that found a state over 0.1 eV lower (3% of a mean formation energy) in 6 of them, by at most 0.8 eV. The larger ones among them had had about 50 to 65 starts on PET-MAD, where later ones have 112."], "adsorption_energy_eV": {"reaction": "SiO(g) → SiO*", "rev-vdW-DF2": -2.76, "r²SCAN+rVV10": -3.02, "optB88-vdW": -2.65, "RPBE": -2.11, "range": "0.91 eV, 35% of their mean size (0.37 eV without RPBE)", "signs": "agree"}, "formation_energy_eV": {"reaction": "H2O(g) + SiH4(g) → SiO* + 3 H2(g)", "rev-vdW-DF2": -1.45, "r²SCAN+rVV10": -1.27, "optB88-vdW": -1.43, "RPBE": -0.76, "range": "0.69 eV, 56% of their mean size (0.18 eV without RPBE)", "signs": "agree"}, "desorption": {"about": "Whole, by detailed balance with an ideal gas, assuming that every collision sticks with no barrier, on 15 sites a nm². It may react sooner. The adsorbate's atoms vibrate harmonically on a rigid slab, with imaginary modes and those under 50 cm⁻¹ raised to that, which understates the entropy of what is loosely bound.", "°C": [200, 300, 400], "rev-vdW-DF2_zero_point_change_on_adsorbing_eV": 0.04, "free_energy_of_adsorption_at_10_Pa_eV": {"rev-vdW-DF2": [-1.52, -1.27, -1.03], "r²SCAN+rVV10": [-1.79, -1.54, -1.29], "optB88-vdW": [-1.42, -1.17, -0.92], "RPBE": [-0.88, -0.63, -0.39]}, "log10_rate_constant_per_s": {"rev-vdW-DF2": [-12.1, -7.2, -3.7], "r²SCAN+rVV10": [-15.0, -9.5, -5.7], "optB88-vdW": [-11.0, -6.3, -2.9], "RPBE": [-5.3, -1.5, 1.1], "range": [9.7, 8.0, 6.8], "range_without_RPBE": [4.0, 3.2, 2.8]}}, "in_rev-vdW-DF2": {"bonded": "O to 1 Nb and 1 Si; Si to 2 Nb and 1 Si", "bonds_to_the_slab_Å": {"O1–Si(s)": [1.74], "O1–Nb(s)": [2.23], "Si2–Si(s)": [2.58], "Si2–Nb(s)": [2.76, 2.8]}, "own_bonds_Å": {"O1–Si2": 1.78}, "bader_charge_e": -1.0, "bader_charges_e": {"O1": -1.57, "Si2": 0.57}, "work_function_eV": {"clean": 4.98, "with_it": 4.95}, "d_band_centre_of_the_bonded_atoms_when_clean_eV": 0.62, "largest_move_of_a_slab_atom_Å": 0.12, "wavenumbers_cm-1": "141 174 236 319 445 553", "poses_and_their_eV_above_it_on_the_structures_mesh": [["O to 1 Nb and 1 Si; Si to 2 Nb and 1 Si", 0.0], ["O to 2 Nb; Si to 2 Nb and 2 Si", 0.15], ["O to 1 Nb and 1 Si; Si to 1 Nb and 3 Si", 0.16], ["O to 1 Nb and 1 Si; Si to 2 Nb and 1 Si", 0.33], ["O to 1 Si; Si to 2 Nb and 2 Si", 0.64]], "structure_Å": "O1 0.00 0.00 1.02; Si2 0.13 1.77 1.21; Nb(s) 1.35 0.19 -0.74; Si(s) -1.02 -0.97 -0.01; Nb(s) -0.06 3.08 -1.21; Si(s) 2.31 2.56 0.10"}, "run_times": ["a search for a fragment's poses with the learned potential PET-MAD (89 atoms): 157 s on 16 vCPUs (Intel Xeon).", "relaxations with a learned potential, and not DFT (89 atoms): 7 s on one shared H100.", "rev-vdW-DF2 relaxation of a slab, 6 runs (87 to 89 atoms): 33 to 524 s each on 16 vCPUs (AMD EPYC, Intel Xeon).", "rev-vdW-DF2 single point on a slab, with a search for lower electronic states, 3 runs (87 to 89 atoms): 16 to 181 s each on 16 vCPUs (AMD EPYC).", "r²SCAN+rVV10 single point on a slab, with a search for lower electronic states, 2 runs (87 to 89 atoms): 126 to 194 s each on 16 vCPUs (AMD EPYC, Intel Xeon).", "optB88-vdW single point on a slab, with a search for lower electronic states, 2 runs (87 to 89 atoms): 36 to 102 s each on 16 vCPUs (AMD EPYC).", "RPBE single point on a slab, with a search for lower electronic states, 2 runs (87 to 89 atoms): 24 to 31 s each on 16 vCPUs (AMD EPYC).", "rev-vdW-DF2 force constants of an adsorbate by finite differences in the DFT code (89 atoms): 317 s on 16 vCPUs (AMD EPYC)."]}